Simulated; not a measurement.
{"formula": "CoRuSb6", "space_group": "C2/m", "property": "electric field gradients and quadrupole couplings", "method": {"name": "r²SCAN", "program": "dft", "known_error": "In our tests on 74 crystals, 83 quadrupole couplings of various elements lay typically 10% from the measured ones, and within 25% four times in five, though small ones can be far off."}, "notes": ["The gradients are for atoms at rest. Vzz is the tensor's principal value of largest size. A coupling is the size of eQVzz/h, for the isotope's tabulated quadrupole moment Q (Stone, IAEA, INDC(NDS)-0833, 2021). A site's number counts its element's sites in the structure's order.", "Spin–orbit coupling is left out, which can move the gradients at and beside Sb. In our tests it moved some heavy elements' by next to nothing, and Bi's in Bi₂Se₃ by over half.", "The remaining notes are on the crystal's structure and ground state.", "r²SCAN puts the magnetic metals Cr, Fe and Co too low in energy beside many of their compounds, so one that has been made can seem unstable, most of all where that element is among its competing phases."], "caution": "Some of these results are doubtful; see the notes after them.", "values": {"sites": {"Co": {"Vzz_1e21_V_per_m2": -0.83, "asymmetry": 0.93, "isotope": "59Co", "quadrupole_coupling_size_MHz": 8.47, "highest_NQR_line_MHz": 1.64}, "Ru": {"Vzz_1e21_V_per_m2": 3.32, "asymmetry": 0.17, "isotope": "101Ru", "quadrupole_coupling_size_MHz": 36.9, "highest_NQR_line_MHz": 11.0}, "Sb1": {"Vzz_1e21_V_per_m2": -23.4, "asymmetry": 0.32, "Vzz_axis": "along b", "isotope": "121Sb", "quadrupole_coupling_size_MHz": 307, "highest_NQR_line_MHz": 90.5}, "Sb2": {"Vzz_1e21_V_per_m2": -16.3, "asymmetry": 0.73, "Vzz_axis": "along b", "isotope": "121Sb", "quadrupole_coupling_size_MHz": 213, "highest_NQR_line_MHz": 59.0}, "Sb3": {"Vzz_1e21_V_per_m2": -18.3, "asymmetry": 0.56, "Vzz_axis": "at 31° to its shortest bond (to Co)", "isotope": "121Sb", "quadrupole_coupling_size_MHz": 240, "highest_NQR_line_MHz": 68.4}, "Sb4": {"Vzz_1e21_V_per_m2": -19.4, "asymmetry": 0.5, "Vzz_axis": "at 32° to its shortest bond (to Co)", "isotope": "121Sb", "quadrupole_coupling_size_MHz": 255, "highest_NQR_line_MHz": 73.2}}}, "structure": {"cell": {"a": 12.966, "b": 9.181, "c": 9.189, "beta": 134.76}, "sites": [["Co", "4e", 0.25, 0.25, 0], ["Ru", "4f", 0.25, 0.25, 0.5], ["Sb", "4i", 0.1584, 0, 0.3136], ["Sb", "4i", 0.1686, 0, 0.0084], ["Sb", "8j", 0.0054, 0.3426, 0.843], ["Sb", "8j", 0.1571, 0.1635, 0.6625]], "relaxed_in": "r²SCAN", "starting_structure": "a calculated one from the Alexandria database"}, "ground_state": {"method": "r²SCAN", "program": "dft", "energy_above_hull_meV_per_atom": 39, "magnetic_order": "none"}, "notes_on_the_results": {"notes": ["By Löwdin's projections, Sb1's p orbital along the axis of Vzz holds 1.17 electrons, and the two across it 1.01 each on average; Sb3's p orbital along the axis of Vzz holds 1.18 electrons, and the two across it 1.04 each on average; Sb4's p orbital along the axis of Vzz holds 1.18 electrons, and the two across it 1.03 each on average. These counts move charge from anions to cations, so they compare only between sites with like neighbours, and to about 0.03 electron. In our tests an imbalance of under 0.2 electron followed the gradient poorly.", "At Co and Ru, a coarser mesh of k-points may change the gradient by up to a quarter, or by 0.04 × 10²¹ V/m² where it is small.", "Where the asymmetry is near 1, Vzz's sign and axis say little."]}, "run_times": {"this_property": ["r²SCAN single point with electric field gradients, 2 runs (16 atoms): 26 s (256 k-points) and 40 s (500 k-points) on 16 vCPUs (Intel Xeon).", "r²SCAN single point (16 atoms, 256 k-points): 38 s on 16 vCPUs (Intel Xeon).", "Together these used 28 vCPU-minutes."]}}